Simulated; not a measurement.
{"formula": "TiMo", "space_group": "Cmmm", "property": "Bader charges", "method": {"name": "r²SCAN, with Bader's analysis of the density", "program": "our DFT code", "known_error": "In our tests on over 100 crystals, our DFT code's and VASP's mean charges of an element differed by 0.01 e in the median, and by about 0.3 e at most, in perchlorates, where our DFT code's match a calculation with all the electrons."}, "notes": ["A Bader charge is not an oxidation state: in a salt it's usually smaller, and in an alloy it also counts how the atoms share the space.", "Our own script averages the atoms' charges, and gives any maximum of the density on a bond between two like atoms of a non-metal or metalloid to those atoms.", "Electrons between the atoms, as in an electride, count as an atom's unless the density has a maximum there."], "structure": {"cell": {"a": 3.182, "b": 4.664, "c": 4.261}, "sites": [["Ti", "2a", 0, 0, 0], ["Mo", "2c", 0.5, 0, 0.5]], "relaxed_in": "r²SCAN", "starting_structure": "a calculated one from the Materials Project"}, "values": {"mean_charges_e": {"Ti": 0.95, "Mo": -0.95}, "mean_basin_volumes_Å3": {"Ti": 11.3, "Mo": 20.3}}, "ground_state": {"method": "r²SCAN", "program": "our DFT code", "energy_above_hull_meV_per_atom": 55, "magnetic_order": "none"}, "notes_on_the_results": {"notes": ["The remaining notes are on the crystal's structure and ground state.", "Another structure of this formula, one from Alexandria in space group Imma, lies 48 meV per atom below the crystal."]}, "run_times": {"this_property": ["Our DFT code, r²SCAN single point with Bader charges (2 atoms, 6,272 k-points): 17 s on 4 vCPUs (AMD EPYC)."]}}